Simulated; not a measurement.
{"formula": "Na2Mg(CO3)2", "space_group": "R-3", "property": "relaxed structure and ground state", "method": {"name": "HSEsol", "program": "dft", "in_general": "The crystal is relaxed with density functional theory in a plane-wave PAW code, using HSEsol, a hybrid of PBEsol with a quarter of exact exchange at short range, with spin. DFT starts from a learned potential's guess (PET-MAD or PET-OMat) where that lies near the starting structure, and from the starting structure too where the guess goes far. A few collinear magnetic orders are tried wherever a moment survives, and the relaxation keeps the starting symmetry unless such an order lowers it. All this is at 0 K, for perfectly ordered crystals, without zero-point energy, spin–orbit coupling, a Hubbard U or long-range dispersion forces. Here r²SCAN relaxes each crystal first and searches its magnetic orders. HSEsol then relaxes it again on a coarser k-mesh, and its energy is corrected to the usual mesh by the change that r²SCAN shows between the two. In HSE06, where we tested it, that leaves an error of about 2 meV per atom in an insulator, and up to 20 in a metal. Where both functionals give a crystal no moments and a gap of over 0.15 eV, and r²SCAN shows that the coarser mesh displaces its structure, that is corrected in the same way.", "caveats": ["HSEsol keeps HSE06's screening length, which HSE06's authors chose partly by its agreement with 13 solids' measured band gaps, and this crystal may have been among them."]}, "structure": {"cell": {"a": 4.9, "c": 16.2}, "sites": [["Na", "6c", 0, 0, 0.1986], ["Mg", "3a", 0, 0, 0], ["C", "6c", 0, 0, 0.4095], ["O", "18f", 0.0437, 0.4513, 0.2559]], "relaxed_in": "HSEsol", "starting_structure": "a measured one from the Crystallography Open Database", "before_relaxation": {"space_group": "R-3", "cell": {"a": 4.942, "c": 16.406}, "sites": [["Na", "6c", 0, 0, 0.196], ["Mg", "3a", 0, 0, 0], ["C", "6c", 0, 0, 0.41], ["O", "18f", 0.0403, 0.4657, 0.2567]]}}, "values": {"volume_Å3_per_atom": 10.21, "density_g_per_cm3": 2.81, "formation_energy_eV_per_atom": -2.011, "band_gap_eV": 6.59, "least_direct_gap_eV": 6.7, "magnetic_order": "none"}, "measured": ["Measured at an unlisted temperature: a = 4.942 Å and c = 16.406 Å (American Mineralogist 58, 211, 1973; COD 9000298). The relaxed volume is 2.9% smaller. In the measured cell, the relaxed fractional coordinates put every atom within 0.09 Å of its measured place."], "notes_on_the_results": {"notes": ["Relaxed Na₂Mg(CO₃)₂: space group R-3, 11 atoms in the primitive cell, 10.21 Å³ per atom, 2.81 g/cm³", "Neighbours: Na has 6 O (3 at 2.31 and 3 at 2.56 Å) [3 more O at 2.95 Å]. Mg has 6 O at 2.06 Å [MgO₆ octahedron, angles 87 to 93°]. C has 3 O at 1.28 Å. O has 1 C at 1.28 Å, 1 Mg at 2.06 Å and 2 Na at 2.31 and 2.56 Å. The shortest Na–Na distance is 3.01 Å and Na–Mg 3.22 Å.", "Formation energy: −2.011 eV per atom, from bcc Na (space group Im-3m), hcp Mg (space group P6_3/mmc), graphite (space group P6_3/mmc) and O₂ molecules.", "Magnetism: no moments.", "r²SCAN had relaxed the crystal to 10.36 Å³ per atom.", "Band gap (HSEsol): 6.59 eV, indirect, from the zone-boundary point k = (0.5, 0, 0.5) to Γ. The least direct gap is 6.70 eV, at Γ. On this structure r²SCAN's gap is 5.35 eV, and its least direct gap is 5.45 eV. Here k is in the reciprocal axes of the conventional cell."]}, "run_times": {"this_calculation": ["r²SCAN single point, 4 runs (11 atoms): from 4 s (25 k-points) to 9 s (432 k-points) on 4 vCPUs, summing to 31 s.", "r²SCAN relaxation (11 atoms, 98 k-points, 6 steps): 10 s on 4 vCPUs (AMD EPYC).", "HSEsol relaxation (11 atoms, 25 k-points, 6 steps): 2.6 min on 16 vCPUs (AMD EPYC).", "r²SCAN single point with band energies, 2 runs (11 atoms, 98 k-points): 6 s (bands at 31 k-points) and 11 s (bands at 139 k-points) on 4 vCPUs (Intel Xeon).", "HSEsol single point (11 atoms, 4×4×4 k-mesh): 9 s on 16 vCPUs (AMD EPYC).", "Together these used 48 vCPU-minutes."]}}